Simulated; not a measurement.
{"formula": "Mg3HfZn4", "space_group": "I4/mmm", "property": "electric field gradients and quadrupole couplings", "method": {"name": "r²SCAN", "program": "dft", "known_error": "In our tests on 74 crystals, 83 quadrupole couplings of various elements lay typically 10% from the measured ones, and within 25% four times in five, though small ones can be far off."}, "notes": ["The gradients are for atoms at rest. Vzz is the tensor's principal value of largest size. A coupling is the size of eQVzz/h, for the isotope's tabulated quadrupole moment Q (Stone, IAEA, INDC(NDS)-0833, 2021). A site's number counts its element's sites in the structure's order.", "Spin–orbit coupling is left out, which can move the gradients at and beside Hf. In our tests it moved some heavy elements' by next to nothing, and Bi's in Bi₂Se₃ by over half."], "caution": "Some of these results are doubtful; see the notes after them.", "structure": {"cell": {"a": 4.434, "c": 14.078}, "sites": [["Mg", "2a", 0, 0, 0], ["Mg", "4e", 0, 0, 0.2572], ["Hf", "2b", 0, 0, 0.5], ["Zn", "8g", 0, 0.5, 0.1242]], "relaxed_in": "r²SCAN", "starting_structure": "a calculated one from the Alexandria database"}, "values": {"sites": {"Mg1": {"Vzz_1e21_V_per_m2": 1.51, "asymmetry": 0.0, "isotope": "25Mg", "quadrupole_coupling_size_MHz": 7.29, "highest_NQR_line_MHz": 2.19}, "Mg2": {"Vzz_1e21_V_per_m2": 0.09, "asymmetry": 0.0, "isotope": "25Mg", "quadrupole_coupling_size_MHz": 0.456, "highest_NQR_line_MHz": 0.137}, "Hf": {"Vzz_1e21_V_per_m2": -10.9, "asymmetry": 0.0, "isotope": "177Hf", "quadrupole_coupling_size_MHz": 888, "highest_NQR_line_MHz": 190}, "Zn": {"Vzz_1e21_V_per_m2": -2.78, "asymmetry": 0.76, "Vzz_axis": "at right angles to c", "isotope": "67Zn", "quadrupole_coupling_size_MHz": 8.19, "highest_NQR_line_MHz": 2.25}}}, "ground_state": {"method": "r²SCAN", "program": "dft", "energy_above_hull_meV_per_atom": 60, "magnetic_order": "none"}, "notes_on_the_results": {"notes": ["At Mg1, Mg2 and Hf, a coarser mesh of k-points may change the gradient by up to a quarter, or by 0.04 × 10²¹ V/m² where it is small."]}, "run_times": {"this_property": ["r²SCAN single point with electric field gradients (8 atoms, 3,087 k-points): 14 s on 16 vCPUs (AMD EPYC).", "r²SCAN single point with electric field gradients (8 atoms, 1,600 k-points): 34 s on 4 vCPUs (Intel Xeon).", "Together these used 6.0 vCPU-minutes."]}}